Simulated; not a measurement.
{"formula": "SnSeS", "space_group": "P6_3mc", "property": "electric field gradients and quadrupole couplings", "method": {"name": "r²SCAN+rVV10", "program": "dft", "known_error": "In our tests on 74 crystals, 83 quadrupole couplings of various elements lay typically 10% from the measured ones, and within 25% four times in five, though small ones can be far off."}, "notes": ["The gradients are for atoms at rest. Vzz is the tensor's principal value of largest size. A coupling is the size of eQVzz/h, for the isotope's tabulated quadrupole moment Q (Stone, IAEA, INDC(NDS)-0833, 2021).", "Spin–orbit coupling is left out, which can move the gradients at and beside Sn. In our tests it moved some heavy elements' by next to nothing, and Bi's in Bi₂Se₃ by over half.", "The remaining notes are on the crystal's structure and ground state.", "With spin–orbit coupling a gap in r²SCAN+rVV10 is usually too narrow, so it needn't be nearer the real one than the gap without."], "caution": "The crystal's structure or ground state is in some doubt; see the notes after the results.", "values": {"sites": {"Sn": {"Vzz_1e21_V_per_m2": 0.68, "asymmetry": 0.0}, "Se": {"Vzz_1e21_V_per_m2": -5.67, "asymmetry": 0.0}, "S": {"Vzz_1e21_V_per_m2": -5.9, "asymmetry": 0.0, "Vzz_axis": "along c", "isotope": "33S", "quadrupole_coupling_size_MHz": 9.89, "highest_NQR_line_MHz": 4.95}}}, "structure": {"cell": {"a": 3.745, "c": 12.155}, "sites": [["Sn", "2b", "1/3", "2/3", 0], ["Se", "2a", 0, 0, 0.131], ["S", "2b", "1/3", "2/3", 0.3809]], "relaxed_in": "r²SCAN+rVV10", "starting_structure": "a calculated one from the Open Quantum Materials Database"}, "ground_state": {"method": "r²SCAN+rVV10", "program": "dft", "energy_above_hull_meV_per_atom": 13, "magnetic_order": "none"}, "notes_on_the_results": {"notes": ["By Löwdin's projections, S's p orbital along the axis of Vzz holds 1.64 electrons, and the two across it 1.46 each on average. These counts move charge from anions to cations, so they compare only between sites with like neighbours, and to about 0.03 electron. In our tests an imbalance of under 0.2 electron followed the gradient poorly.", "The remaining notes are on the crystal's structure and ground state.", "The crystal's relaxation began in space group Cmc2_1 with 6 atoms in the primitive cell, and ended within 0.03 Å of the higher symmetry of space group P6_3mc.", "Another structure of this formula, one from OQMD in space group Pmn2_1, lies 8 meV per atom below the crystal.", "At its size, the gap in r²SCAN+rVV10 is typically 20 to 40% too narrow, by our tests, and can be under half the real one."]}, "run_times": {"this_property": ["r²SCAN+rVV10 single point with electric field gradients (6 atoms, 300 k-points): 12 s on 4 vCPUs (AMD EPYC).", "r²SCAN+rVV10 single point (6 atoms, 300 k-points): 13 s on 4 vCPUs (AMD EPYC).", "Together these used 1.7 vCPU-minutes."]}}